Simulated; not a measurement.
{"formula": "Sr2CaAg", "space_group": "Cmcm", "property": "electric field gradients and quadrupole couplings", "method": {"name": "r²SCAN", "program": "dft", "known_error": "In our tests on 74 crystals, none a known magnet or with a U, 83 quadrupole couplings lay typically 10% from the measured ones, but small ones can be far off, and in four salts with nearly degenerate d orbitals Fe's Mössbauer splittings were mostly 1.6 to 3 times too large."}, "notes": ["The gradients are for atoms at rest. Vzz is the tensor's principal value of largest size. A coupling is the size of eQVzz/h, for the isotope's tabulated quadrupole moment Q (Stone, IAEA, INDC(NDS)-0833, 2021).", "The gradients are those of the magnetic state, whose order, uneven filling of the orbitals or slight distortion can give a site a gradient or an asymmetry that the structure's symmetry forbids. Where it makes a site's atoms differ, the largest is given. An NQR line leaves out the hyperfine field of that order, which would split it."], "caution": "Some of these results are doubtful; see the notes after them.", "structure": {"cell": {"a": 4.275, "b": 14.054, "c": 10.642}, "sites": [["Sr", "8f", 0, 0.1391, 0.0661], ["Ca", "4c", 0, 0.4185, 0.25], ["Ag", "4c", 0, 0.7585, 0.25]], "relaxed_in": "r²SCAN", "starting_structure": "a calculated one from the Alexandria database"}, "values": {"sites": {"Sr": {"Vzz_1e21_V_per_m2": 1.13, "asymmetry": 0.15, "isotope": "87Sr", "quadrupole_coupling_size_MHz": 8.32, "highest_NQR_line_MHz": 1.38}, "Ca": {"Vzz_1e21_V_per_m2": 1.34, "asymmetry": 0.36, "Vzz_axis": "along c", "isotope": "43Ca", "quadrupole_coupling_size_MHz": 1.33, "highest_NQR_line_MHz": 0.28}, "Ag": {"Vzz_1e21_V_per_m2": -3.4, "asymmetry": 0.89}}}, "ground_state": {"method": "r²SCAN", "program": "dft", "energy_above_hull_meV_per_atom": 21, "magnetic_order": "ferromagnetic", "kind_of_order_is_decided_in_this_method": false}, "notes_on_the_results": {"notes": ["At Sr and Ag, a coarser mesh of k-points may change the gradient by up to a quarter, or by 0.04 × 10²¹ V/m² where it is small.", "Where the asymmetry is near 1, Vzz's sign and axis say little.", "The remaining notes are on the crystal's structure and ground state.", "Another structure of this formula, one from Alexandria in space group Pnma, lies 8 meV per atom below the crystal.", "The magnetic order is undecided, since the lowest states are too close to rank with confidence. DFT often gives a metal weak moments that the real one lacks, so this one's may not be real."]}, "run_times": {"this_property": ["r²SCAN single point with electric field gradients, 2 runs (8 atoms, spin-polarised): 70 s (600 k-points) and 1.7 min (1,280 k-points) on 16 vCPUs."]}}